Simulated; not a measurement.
{"formula": "Mo3Ge0.5Ga0.5", "space_group": "Pm-3n", "property": "random alloy", "of": {"alloy": "Mo3Ge1-xGax", "x": 0.5}, "method": {"name": "r²SCAN on a special quasirandom cell of 64 atoms, at 0 K and without the entropy of mixing", "program": "The DFT code, and icet 4.0 for the arrangement", "known_error": "We have no test on such alloys, and in our tests on eight alloys of two metals, the mixing energy missed the measured or fitted one by 17 meV per atom on average, and by 48 in Cu–Au."}, "notes": ["Neither end member was found to have moments, and the cell was calculated without spin.", "The distances are means over each shared site's 12 nearest atoms.", "The formation energy is relative to bcc Mo, α-Ga and diamond Ge."], "values": {"mixing_energy_meV_per_atom": -4.9, "interaction_parameter_eV_per_shared_site": -0.078, "formation_energy_eV_per_atom": -0.176, "density_g_per_cm3": 9.91, "volume_Å3_per_atom": 15.04, "volume_above_vegards_law_percent": 0.0, "mean_nearest_neighbour_distances_Å": {"Mo–Ge": 2.76, "Mo–Ga": 2.76}}, "structure": {"cell": {"a": 4.937}, "sites": [["Mo", "6c", 0.25, 0, 0.5], [{"Ge": 0.5, "Ga": 0.5}, "2a", 0, 0, 0]], "relaxed_in": "r²SCAN", "starting_structure": "one between the relaxed Mo3Ge and Mo3Ga, both begun in the structure of Mo3Ge, which is a calculated one from the Materials Project"}, "ground_state": {"method": "r²SCAN", "program": "dft", "energy_above_hull_meV_per_atom": 5}, "notes_on_the_results": {"notes": ["Among measured and predicted phases the hull is of Mo6GaGe (Pm-3), and lies 10 meV per atom below the end members in this structure, from which the mixing energy is taken.", "The mixing energy takes the end members on the cell's own k-points, and would be −6.0 meV per atom with them on their usual meshes. In our tests on small cells of metals, the k-points left errors of up to 4 meV per atom in the mixing energy.", "The structure is the supercell's average, in Mo3Ge's symmetry, and the atoms lie up to 0.00 Å from its sites. A learned potential took the relaxation's first steps, and DFT finished it.", "The crystal lies 5 meV per atom above another structure of this formula, one from OQMD in space group Pm-3. That structure has a formation energy of −0.181 eV per atom and 15.0 Å³ per atom, and is listed with 8 atoms in its primitive cell. On its own mesh of k-points, that structure's gap is zero in r²SCAN."]}, "run_times": {"this_property": ["r²SCAN single point, 5 runs (8 atoms): from 4 s (5×5×5 k-mesh, spin-polarised) to 8 s (686 k-points) on 4 vCPUs, summing to 27 s.", "r²SCAN relaxation (8 atoms, 500 k-points, 5 steps): 11 s on 4 vCPUs (Intel Xeon 6975P-C).", "r²SCAN single point with band energies (8 atoms, 500 k-points, bands at 100 k-points): 13 s on 4 vCPUs (Intel Xeon Platinum 8259CL).", "The learned potential PET-MAD, first guess at the structure, which DFT may not use (8 atoms): 13 s on 4 vCPUs (Intel Xeon).", "r²SCAN single point, 7 runs (8 atoms): from 5 s (256 k-points, light settings) to 28 s (800 k-points) on 4 vCPUs (AMD EPYC), summing to 92 s.", "r²SCAN single point (64 atoms, 100 k-points): 2.6 min on 16 vCPUs (AMD EPYC).", "r²SCAN relaxation (8 atoms, 500 k-points, 4 steps): 11 s on 4 vCPUs (AMD EPYC).", "r²SCAN relaxation (64 atoms, 48 k-points, 4 steps): 2.9 min on 16 vCPUs (AMD EPYC).", "r²SCAN single point with band energies (8 atoms, 500 k-points, bands at 100 k-points): 14 s on 4 vCPUs (AMD EPYC).", "The learned potential PET-MAD, relaxations of the shaken end members, with the choice of their supercell (64 atoms): 26 s on 4 vCPUs (AMD EPYC).", "icet and the learned potential PET-MAD, search for a special quasirandom structure, and its relaxation to start DFT from (64 atoms): 27 s on 4 vCPUs (AMD EPYC).", "Together these used 1.7 vCPU-hours.", "Its runs, timed or not, include those on its pure end members."]}}